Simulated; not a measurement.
{"formula": "MgPd3Au2", "space_group": "Cmmm", "property": "electric field gradients and quadrupole couplings", "method": {"name": "r²SCAN", "program": "our DFT code", "known_error": "These runs use's own PAW data, which differ from the ground state's."}, "notes": ["The gradients are for atoms at rest. Vzz is the tensor's principal value of largest size. A coupling is the size of eQVzz/h, for the isotope's tabulated quadrupole moment Q (Stone, IAEA, INDC(NDS)-0833, 2021). A site's number counts its element's sites in the structure's order.", "Spin–orbit coupling is left out, which can move the gradients at and beside Au. In our tests it moved some heavy elements' by next to nothing, and Bi's in Bi₂Se₃ by over half."], "caution": "Some of these results are doubtful; see the notes after them.", "values": {"sites": {"Mg": {"Vzz_1e21_V_per_m2": 0.19, "asymmetry": 0.39, "isotope": "25Mg", "quadrupole_coupling_size_MHz": 0.92, "highest_NQR_line_MHz": 0.268}, "Pd1": {"Vzz_1e21_V_per_m2": -6.77, "asymmetry": 0.02, "isotope": "105Pd", "quadrupole_coupling_size_MHz": 108, "highest_NQR_line_MHz": 32.4}, "Pd2": {"Vzz_1e21_V_per_m2": -3.6, "asymmetry": 0.15, "isotope": "105Pd", "quadrupole_coupling_size_MHz": 57.5, "highest_NQR_line_MHz": 17.2}, "Au": {"Vzz_1e21_V_per_m2": -6.62, "asymmetry": 0.35, "Vzz_axis": "along c", "isotope": "197Au", "quadrupole_coupling_size_MHz": 87.6, "highest_NQR_line_MHz": 44.7}}}, "structure": {"cell": {"a": 4.074, "b": 12.241, "c": 3.83}, "sites": [["Mg", "2a", 0, 0, 0], ["Pd", "2c", 0.5, 0, 0.5], ["Pd", "4j", 0, 0.166, 0.5], ["Au", "4i", 0, 0.3365, 0]], "relaxed_in": "r²SCAN", "starting_structure": "a guess, made by putting other elements into another crystal's structure, and relaxing or resizing it with learned potentials"}, "ground_state": {"method": "r²SCAN", "program": "our DFT code", "energy_above_hull_meV_per_atom": 0, "magnetic_order": "none"}, "notes_on_the_results": {"notes": ["By Löwdin's projections in our DFT code, Au's d orbitals hold 9.75 electrons, and dxy + dx²−y² − (dxz + dyz)/2 − dz² is +0.01, with z along the axis of Vzz. These counts move charge from anions to cations, so they compare only between sites with like neighbours, and to about 0.03 electron. A positive imbalance makes Vzz more positive, but uneven p orbitals, which aren't counted, often outweigh it.", "The gradient at Pd1 and Pd2 is what is left of large parts that cancel. In our repeats of gradients over 0.3 × 10²¹ V/m² that passed our other checks, our DFT code's and VASP's sizes differed by over a quarter at 3 of 36 sites of Pd.", "The gradient at Au is less sure than the known error says. Those of linear gold(I) were 11 to 38% too small, and those of square-planar gold(III) up to 1.9 mm/s off, most of all where the measured one is near zero.", "At Mg, Pd1 and Pd2, a coarser mesh of k-points may change the gradient by up to a quarter, or by 0.04 × 10²¹ V/m² where it is small."]}, "run_times": {"this_property": ["Our DFT code, r²SCAN single point with electric field gradients (6 atoms, 4,200 k-points): 2.3 min on 4 vCPUs (Intel Xeon).", "Our DFT code, r²SCAN single point with electric field gradients on a coarser k-mesh as a check (6 atoms, 1,920 k-points): 22 s on 4 vCPUs (Intel Xeon).", "Our DFT code, r²SCAN single point (6 atoms, 864 k-points): 29 s on 4 vCPUs (AMD EPYC).", "Together these used 12 vCPU-minutes."]}}